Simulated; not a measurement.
{"formula": "La5In2Sn", "space_group": "I4/mcm", "property": "relaxed structure and formation energy", "method": {"name": "r²SCAN", "program": "dft", "known_error": "On alloys and other crystals with few anions or none in our tests, it missed measured formation enthalpies by 0.05 eV per atom and volumes by 1.5% on average. Its competing phases and elements may have used any of our builds. Put on one zero, their energies agreed within 0.13 meV per atom in nine of ten, but about one magnetic run in fifty ended in another state."}, "notes": ["A learned potential took the relaxation's first steps, and DFT finished it. No distortion of lower symmetry was looked for, except any that an order of spins or orbitals brings, so the crystal may be unstable against one.", "The values with spin–orbit coupling rest on a further run, with no atom moved and the spins started along c. All the others leave it out.", "The hull is built from a list of measured and predicted phases of these elements, in the same method. Most of those were relaxed by a learned potential and then loosely by DFT, which in a few left the potential's cell as it was.", "The states at the Fermi level are averaged over about 0.1 eV.", "A label such as La1 counts that element's sites, in the structure's order.", "The formation energy is relative to double hcp La, tetragonal In and grey Sn.", "Our list of phases has no other structure of this formula, so none was compared.", "r²SCAN puts grey tin, the reference for Sn, about 0.1 eV per atom too far below white tin, the metal (against the real difference in Mehl et al., arXiv:2010.07168). So a metal's formation energy can be about 0.1 eV too high for each Sn atom, as our fit to measured intermetallics also finds, with a wide scatter. That changes its energy above the hull only where elemental Sn is a competing phase.", "r²SCAN can give a metal moments that are too large, or that the real one lacks, and can choose the wrong order."], "caution": "Some of these results are doubtful; see the notes after them.", "values": {"formation_energy_eV_per_atom": -0.638, "energy_above_hull_meV_per_atom": 7, "cohesive_energy_eV_per_atom": 4.1, "band_gap_eV": 0.0, "states_at_fermi_level_per_eV_per_atom": 0.77, "unenhanced_sommerfeld_coefficient_mJ_per_K2_per_mol_of_atoms": 1.82, "density_g_per_cm3": 6.53, "volume_Å3_per_atom": 33.17, "magnetic_order": "ferromagnetic", "kind_of_order_is_decided_in_this_method": false, "net_moment_μB_per_formula_unit": 0.29, "formation_energy_with_spin_orbit_eV_per_atom": -0.642, "band_gap_with_spin_orbit_eV": 0.0, "states_at_fermi_level_with_spin_orbit_per_eV_per_atom": 0.76, "dimensions_of_bonding": 3, "is_polar": false, "nearest_neighbours_Å": {"In–In": 3.16, "La–In": 3.3, "La–Sn": 3.39}, "neighbours": {"La1": "2 Sn at 3.39 Å, 4 In at 3.49 Å and 8 La at 3.89 Å", "La2": "3 In (1 at 3.30 and 2 at 3.37 Å), 5 La (1 at 3.30, 2 at 3.89 and 2 at 3.98 Å) and 2 Sn at 3.54 Å", "In": "1 In at 3.16 Å and 8 La (2 at 3.30, 4 at 3.37 and 2 at 3.49 Å)", "Sn": "10 La (2 at 3.39 and 8 at 3.54 Å)"}, "lowest_mixture_of_other_formulas": [{"formula": "La3InSn", "space_group": "Fmm2", "share_of_atoms": 0.625, "formation_energy_eV_per_atom": -0.735, "structure_is_by_analogy": true}, {"formula": "La5In3", "space_group": "I4/mcm", "share_of_atoms": 0.25, "formation_energy_eV_per_atom": -0.547, "structure_is_by_analogy": true}, {"formula": "La3In", "space_group": "P6_3/mmc", "share_of_atoms": 0.125, "formation_energy_eV_per_atom": -0.392, "structure_is_by_analogy": true}], "energy_above_that_mixture_meV_per_atom": 7}, "structure": {"cell": {"a": 8.849, "c": 13.557}, "sites": [["La", "4c", 0, 0, 0], ["La", "16l", 0.1695, 0.6695, 0.1537], ["In", "8h", 0.3736, 0.8736, 0], ["Sn", "4a", 0, 0, 0.25]], "relaxed_in": "r²SCAN", "before_relaxation": {"source": "a calculated one from the Alexandria database", "space_group": "I4/mcm", "cell": {"a": 8.845, "c": 13.392}, "sites": [["La", "4c", 0, 0, 0], ["La", "16l", 0.1697, 0.6697, 0.1554], ["In", "8h", 0.3733, 0.8733, 0], ["Sn", "4a", 0, 0, 0.25]]}}, "notes_on_the_results": {"notes": ["The La₃In in the mixture lies 6 meV per atom below a measured form, which is in space group Pm-3m (COD 1538828).", "The magnetic order is undecided, since the runs disagree on how the lowest states rank."]}, "run_times": {"relaxation_and_ground_state": ["The learned potential PET-MAD, first guess at the structure, which DFT may not use (16 atoms): 16 s on 4 vCPUs (AMD EPYC).", "r²SCAN single point, 2 runs (16 atoms): 32 s (5×5×5 k-mesh, light settings) and 42 s (16 k-points, spin-polarised) on 4 vCPUs (Intel Xeon).", "r²SCAN single point, 19 runs: from 13 s (16 atoms, 5×5×5 k-mesh, spin-polarised, light settings) to 3.2 min (32 atoms, 64 k-points, spin-polarised, light settings) on 16 vCPUs (AMD EPYC), summing to 21 min.", "r²SCAN relaxation, 3 runs (16 atoms, 75 k-points): from 15 s (6 steps) to 47 s (spin-polarised, 7 steps) on 16 vCPUs (AMD EPYC), summing to 98 s.", "r²SCAN single point with band energies (16 atoms, 200 k-points, bands at 61 k-points, spin-polarised): 78 s on 16 vCPUs (AMD EPYC).", "r²SCAN single point with density of states (16 atoms, 75 k-points, 600-point k-mesh for the density of states, spin-polarised): 42 s on 16 vCPUs (AMD EPYC).", "r²SCAN+SOC single point with density of states (16 atoms, 75 k-points, 600-point k-mesh for the density of states): 3.3 min on 16 vCPUs (AMD EPYC).", "Together these used 7.6 vCPU-hours."]}}